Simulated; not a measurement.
{"formula": "CrV(P2O7)2", "space_group": "P1", "property": "magnetic ordering temperature, exchange couplings and magnons", "method": {"name": "r²SCAN+U (U = 1 eV on Cr and 1 eV on V) fit to collinear orders' energies, with a classical Monte Carlo", "program": "The DFT code and UppASD 6.0.2", "known_error": "On oxides and fluorides with a U it was mostly too low, and came within a quarter of the measured ordering temperature for 7 of 9 in our first test but only 1 of 11 in a second, where it gave 0.1 to 2 times the measured one, and it was far too high for a ferromagnetic iodide."}, "notes": ["These values belong to the calculated collinear order, which may well not be the real one, and another order would have others.", "The couplings are from the energies of collinear orders, with the relaxed crystal held. 14 runs were made, in cells of up to 40 atoms. The k-meshes have 36 to 48 points.", "The Curie–Weiss temperature is much rougher than an ordering temperature, and can have the wrong sign where couplings compete.", "With the same couplings, quantum spins S would have mean-field and Curie–Weiss temperatures (S + 1)/S times as large as these classical ones.", "With a U the couplings and magnons may still be too strong. Classical spins order too low, which can hide that in the temperature.", "The remaining notes are on the crystal's structure and ground state.", "In our tests on oxides, the gap in r²SCAN with a U missed measured ones by 0.5 eV on average, and was about as often too wide as too narrow.", "r²SCAN+U can choose the wrong magnetic order, or give one to a crystal that really has none."], "caution": "Some of these results are doubtful; see the notes after them.", "values": {"curie_temperature_K": null}, "structure": {"cell": {"a": 4.787, "b": 6.928, "c": 7.894, "alpha": 89.52, "beta": 89.23, "gamma": 74.33}, "sites": [["Cr", "1a", -0.0024, 0.0011, -0.0006], ["V", "1a", 0.4315, 0.5405, 0.499], ["P", "1a", 0.4549, 0.1591, 0.7631], ["P", "1a", 0.6053, 0.7672, 0.1798], ["P", "1a", 0.8252, 0.7747, 0.6876], ["P", "1a", 0.9846, 0.3787, 0.2605], ["O", "1a", 0.0726, 0.7141, 0.5577], ["O", "1a", 0.08, 0.1901, 0.1628], ["O", "1a", 0.1806, 0.1029, 0.8035], ["O", "1a", 0.2467, 0.4441, 0.3223], ["O", "1a", 0.3647, 0.8072, 0.0554], ["O", "1a", 0.3858, 0.3471, 0.6462], ["O", "1a", 0.4916, 0.7397, 0.3621], ["O", "1a", 0.6252, 0.6359, 0.6727], ["O", "1a", 0.6338, 0.1822, 0.9122], ["O", "1a", 0.6457, -0.0062, 0.6335], ["O", "1a", 0.783, 0.3733, 0.4145], ["O", "1a", 0.7905, 0.9099, 0.1873], ["O", "1a", 0.8054, 0.5463, 0.1368], ["O", "1a", 0.9288, 0.7804, 0.8645]], "relaxed_in": "r²SCAN+U (U = 1 eV on Cr and 1 eV on V)", "starting_structure": "a calculated one from the Materials Project"}, "ground_state": {"method": "r²SCAN+U", "program": "dft", "energy_above_hull_meV_per_atom": 27, "magnetic_order": "ferromagnetic", "kind_of_order_is_decided_in_this_method": false}, "notes_on_the_results": {"notes": ["The fit is too poor for any of the figures below to be given as a value. Such a misfit comes from couplings of more than two spins, from orbitals that are filled differently in different orders, or from longer couplings than could be fitted.", "They are fitted to E = −Σ J e·e over pairs of unit vectors, so a positive J favours parallel spins. There are 5 couplings, out to 9.2 Å, which take in those of longer bonds. Of the couplings, 3 are too small to tell from none, and taken as none. The fit misses the energies by 0.37 meV per spin, where those energies span 2.0 meV per spin. The spins are Cr 3.0 μB, by the orders' net moments.", "The chief couplings in meV, each with the first atom's number of such neighbours: Cr–Cr +0.48 (2 at 4.79 Å), +0.30 (2 at 7.28 Å).", "All of one atom's couplings add up to: Cr +1.57 meV.", "In the model this order is stable against every small turn, so no spiral, canting or other order lies lower.", "In a classical Monte Carlo (UppASD) it orders at 2.5 K, against 6.1 K in mean field. In one direction its order has next to no stiffness, since its layers or chains are hardly coupled or since couplings cancel, and a lone layer or chain of such spins never quite orders. So the Monte Carlo's figure is only an estimate: the temperature at which the order spreads across the finite sample that was simulated, or across one of its layers. Whether and where the real crystal orders would depend on its anisotropy and on quantum fluctuations, which are left out. The Curie–Weiss temperature is +6.1 K.", "Magnons, by UppASD's linear spin-wave theory without anisotropy: their band is 2.1 meV wide, and some spins twist almost freely, at least in one direction, so no stiffness is given for the long waves.", "The remaining notes are on the crystal's structure and ground state.", "The magnetic order is undecided, since the lowest states are too close to rank with confidence.", "The gap depends on the order: in r²SCAN+U and on the same k-points, another state, with opposed spins and no net moment, has a gap that is 0.06 eV wider."]}, "run_times": {"this_property": ["r²SCAN+U single point, 14 runs (40 atoms, spin-polarised): from 44 s (36 k-points) to 86 s (48 k-points) on 16 vCPUs (AMD EPYC), summing to 13 min.", "UppASD, classical Heisenberg Monte Carlo temperature scan with the model's ground state and spin waves (1 spin and 2 couplings per cell, supercells of some thousands of spins): 19 s on 16 vCPUs (AMD EPYC).", "Together these used 3.6 vCPU-hours."]}}